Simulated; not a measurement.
{"formula": "La2Mn2O7", "space_group": "Fd-3m", "property": "electronic permittivity and Born charges", "method": {"name": "HSE06 perturbation theory, with the ions held, on the structure from r²SCAN+U (U = 1.7 eV on Mn), in its magnetic order", "program": "dft", "known_error": "In our tests of HSE06 on 15 magnetic insulators, beside four in which it gave no value or didn't finish, the electronic permittivity was typically 6% from the measured one, and no crystal's mean error was much over 10%, except in two compounds of Eu, whose values were 20 and 51% too high."}, "notes": ["The indices and the reflectance, at normal incidence, hold well below the gap and above the vibrations, and the polarisability is by Clausius and Mossotti's relation.", "Tensors have x along a and y in the plane of a and b, and a Born tensor is that of the atom at its site's listed position, with a row for each direction of the field. An element's sites are numbered in the structure's order.", "The structure's stability wasn't tested in HSE06.", "The remaining notes are on the crystal's structure and ground state.", "In our tests on oxides, the gap in r²SCAN with a U missed measured ones by 0.5 eV on average, and was about as often too wide as too narrow.", "r²SCAN+U can choose the wrong magnetic order, or give one to a crystal that really has none."], "caution": "Some of these results are doubtful; see the notes after them.", "structure": {"origin_choice": 2, "cell": {"a": 10.285}, "sites": [["La", "16c", 0, 0, 0], ["Mn", "16d", 0.5, 0.5, 0.5], ["O", "8a", 0.125, 0.125, 0.125], ["O", "48f", 0.4286, 0.125, 0.125]], "relaxed_in": "r²SCAN+U (U = 1.7 eV on Mn)", "starting_structure": "a guess, made by putting other elements into another crystal's structure, and relaxing or resizing it with learned potentials"}, "values": {"electronic_permittivity": 6.73, "refractive_index": 2.59, "principal_refractive_indices": [2.595, 2.595, 2.595], "birefringence": 0.0, "reflectance_below_the_gap": 0.197, "electronic_polarisability_Å3_per_formula_unit": 21.3, "electronic_permittivity_tensor": [[6.73, 0, 0], [0, 6.73, 0], [0, 0, 6.73]], "born_charges_e": [{"site": "La", "mean": 4.1, "tensor": [[4.1, 0.25, 0.25], [0.25, 4.1, 0.25], [0.25, 0.25, 4.1]]}, {"site": "Mn", "mean": 5.31, "tensor": [[5.31, -0.07, -0.07], [-0.07, 5.31, -0.07], [-0.07, -0.07, 5.31]]}, {"site": "O1", "mean": -2.86}, {"site": "O2", "mean": -2.66, "tensor": [[-1.74, 0, 0], [0, -3.12, -1.57], [0, -1.57, -3.12]]}]}, "ground_state": {"method": "r²SCAN+U", "program": "dft", "energy_above_hull_meV_per_atom": 80, "magnetic_order": "ferromagnetic"}, "notes_on_the_results": {"notes": ["Where the gap without exact exchange is narrow or closed, as it is here, HSE06's electronic permittivity can be far off.", "The remaining notes are on the crystal's structure and ground state.", "Another structure of this formula, one from our own calculations in space group Cmc2_1, lies 63 meV per atom below the crystal.", "The gap depends on the magnetic order: on the k-points of the final runs in r²SCAN+U, an order with opposed spins at +7.8 meV per Mn has a gap about 0.3 eV wider than the given order's."]}, "run_times": {"this_property": ["HSE06 single point (22 atoms, 3×3×3 k-mesh, spin-polarised): 41 s on 16 vCPUs (Intel Xeon).", "HSE06 DFPT permittivity and Born charges with their ground state (22 atoms, 3×3×3 k-mesh, further k-points of its own for the field's response, spin-polarised): 3.5 min on 32 vCPUs (Intel Xeon).", "Together these used 2.1 vCPU-hours."]}}